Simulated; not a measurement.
{"formula": "HfTiO4", "space_group": "P2_12_12", "property": "Seebeck coefficient against doping and temperature", "of": {"carriers": "holes"}, "method": {"name": "Boltzmann equation at a constant relaxation time, on HSE06's bands with spin–orbit coupling, as our own script fitted them to its levels and r²SCAN's", "program": "The DFT code and BoltzTraP2 26.3.1", "known_error": "In our only tests with gaps over 1 eV in r²SCAN, on three oxides and TiCoSb, whose gaps reach 2.2 eV, it fell short of all 14 measured coefficients, typically by a third."}, "notes": ["BoltzTraP2 interpolated the bands from 154 k-points that symmetry leaves distinct, and misses further points near the edges by about 2 meV.", "Each mass is that of one parabolic band with as many holes and the same conductivity or Seebeck coefficient.", "The values without an axis are for grains of all orientations side by side.", "While one sign of carrier conducts, the coefficient depends on how the relaxation time changes with energy, and not on its length. The second set of values has scattering in proportion to the density of states, which in doped crystals missed measurements by more, nearly always falling short, and sometimes had the wrong sign.", "Doping only moves the Fermi level in the static crystal's bands, which is crude at 10²¹ per cm³. Phonon drag and polarons are left out, and whether the crystal can be so doped or so heated isn't calculated.", "The remaining notes are on the crystal's structure and ground state.", "In a wide-gap oxide of Ti, V, Nb, Ta, Mo or W, the gap in r²SCAN is typically 0 to 15% below the measured edge of absorption, by our tests."], "caution": "Some of these results are doubtful; see the notes after them.", "structure": {"cell": {"a": 4.707, "b": 5.083, "c": 5.635}, "sites": [["Hf", "2a", 0, 0, 0.0805], ["Ti", "2b", 0, 0.5, 0.4276], ["O", "4c", 0.2192, 0.3393, 0.147], ["O", "4c", 0.2358, 0.8246, 0.3748]], "relaxed_in": "r²SCAN", "starting_structure": "a calculated one from the Materials Project"}, "values": {"net_doping_per_cm3": [1e+18, 1e+19, 1e+20, 1e+21], "seebeck_coefficient_microvolt_per_K": {"300 K": [663, 466, 280, 130], "600 K": [798, 600, 403, 220], "900 K": [860, 662, 464, 272]}, "seebeck_coefficient_with_scattering_by_density_of_states_microvolt_per_K": {"300 K": [536, 340, 162, 46], "600 K": [681, 483, 289, 119], "900 K": [764, 566, 369, 185]}, "seebeck_coefficient_by_axis_microvolt_per_K": {"a": {"300 K": [648, 452, 269, 140], "600 K": [800, 602, 406, 226], "900 K": [858, 660, 462, 269]}, "b": {"300 K": [681, 483, 291, 112], "600 K": [784, 586, 389, 202], "900 K": [853, 654, 457, 265]}, "c": {"300 K": [688, 490, 296, 127], "600 K": [805, 607, 410, 225], "900 K": [873, 675, 477, 285]}}, "conductivity_over_relaxation_time_1e18_per_ohm_m_s": {"300 K": [0.013, 0.13, 1.2, 10], "600 K": [0.0087, 0.087, 0.86, 7.8], "900 K": [0.0067, 0.067, 0.67, 6.3]}, "conductivity_over_relaxation_time_by_axis_1e18_per_ohm_m_s": {"a": {"300 K": [0.022, 0.22, 2.0, 16], "600 K": [0.015, 0.15, 1.5, 13], "900 K": [0.011, 0.11, 1.1, 11]}, "b": {"300 K": [0.0088, 0.088, 0.87, 7.7], "600 K": [0.0059, 0.059, 0.59, 5.2], "900 K": [0.0043, 0.043, 0.43, 4.0]}, "c": {"300 K": [0.0071, 0.071, 0.72, 6.5], "600 K": [0.0054, 0.054, 0.54, 4.9], "900 K": [0.0043, 0.043, 0.43, 4.1]}}, "fermi_level_below_the_valence_band_top_eV": {"300 K": [-0.12, -0.06, 0.0, 0.08], "600 K": [-0.33, -0.22, -0.09, 0.04], "900 K": [-0.58, -0.4, -0.22, -0.03]}, "conductivity_mass_in_electron_masses": {"300 K": [2.2, 2.2, 2.3, 2.8], "600 K": [3.2, 3.2, 3.3, 3.6], "900 K": [4.2, 4.2, 4.2, 4.5]}, "seebeck_mass_in_electron_masses": {"300 K": [3.7, 3.8, 4.0, 5.0], "600 K": [5.3, 5.3, 5.3, 5.7], "900 K": [5.7, 5.7, 5.7, 5.8]}, "highest_power_factor_over_relaxation_time_1e10_W_per_m_K2_s": {"300 K": 17, "600 K": 38, "900 K": 47}, "doping_at_that_power_factor_per_cm3": {"300 K": 1e+21, "600 K": 1e+21, "900 K": 1e+21}, "seebeck_coefficient_at_that_power_factor_microvolt_per_K": {"300 K": 130, "600 K": 220, "900 K": 272}, "gap_of_these_bands_eV": 4.34}, "ground_state": {"method": "r²SCAN", "program": "dft", "energy_above_hull_meV_per_atom": 44, "magnetic_order": "none"}, "notes_on_the_results": {"notes": ["The bands are r²SCAN's, corrected by a fit to HSE06's own levels at 42 k-points. Near the edges the fit misses a point that is left out of it by about 8 meV, on average.", "The bands have a gap of 4.34 eV, against a gap of 3.10 eV in r²SCAN with spin–orbit coupling.", "Within 0.3 eV of their top, the valence bands have maxima at Γ (one valley), at Γ (one valley, 0.04 eV lower), at a point near k = (0.5, 0, 0.14) (2 valleys, in one spin–orbit branch, 0.20 eV lower), at a point near k = (0.5, 0, 0.14) (one valley, in one spin–orbit branch, 0.21 eV lower) and further off at other points. Here k is in the reciprocal axes of the conventional cell. Valleys with a barrier of under 15 meV between them count as one. Where the coupling parts the spins, a valley that is named for a point may lie beside it.", "The highest power factor is sought among the dopings of 10¹⁷ to 10²¹ per cm³ that give the coefficient the carriers' own sign, and leave the Fermi level within 0.5 eV of the gap. At 300, 600 and 900 K it is still rising at one of those limits.", "The remaining notes are on the crystal's structure and ground state.", "Another structure of this formula, one from the Materials Project in space group P1, lies 15 meV per atom below the crystal."]}, "run_times": {"this_property": ["r²SCAN+SOC single point with band energies, 4 runs (12 atoms, 72 k-points): from 11 s (bands at 12 k-points) to 29 s (bands at 104 k-points) on 16 vCPUs (AMD EPYC), summing to 72 s.", "r²SCAN+SOC single point with band energies (12 atoms, 72 k-points, bands at 4 k-points): 24 s on 4 vCPUs (AMD EPYC).", "Gaussian-process model of a hybrid's correction to the bands, 3 runs: 2 to 3 s each on 4 vCPUs (AMD EPYC), summing to 7 s.", "HSE06+SOC single point with band energies, 2 runs (12 atoms, 36 k-points, light settings): 85 s (bands at 12 k-points) and 2.0 min (bands at 18 k-points) on 16 vCPUs (AMD EPYC).", "BoltzTraP2, band interpolation and Boltzmann transport (12 atoms, 26 bands, 154 irreducible k-points): 12 s on 4 vCPUs (AMD EPYC).", "BoltzTraP2, band interpolation and search for valleys (12 atoms, 26 bands, 154 irreducible k-points): 5 s on 4 vCPUs (AMD EPYC).", "Together these used 78 vCPU-minutes."]}}